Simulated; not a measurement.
{"formula": "BaSr3N2H2", "space_group": "Cm", "property": "band gap", "method": {"name": "HSE06, without phonons or spin–orbit coupling, but for the values that name the coupling", "program": "dft", "known_error": "In our tests on 150 semiconductors to which it gave 1 to 4 eV, HSE06 missed the measured gap by 0.3 eV on average, and was up to about 1 eV too narrow in ionic ones."}, "notes": ["HSE06's band edges were sought on its k-mesh, at points where the ground state's bands lie at or near their edges, and where its own levels pointed to a narrower gap. So a place that symmetry doesn't fix is usually taken from those bands, and is only rough.", "Coordinates of k are in the reciprocal axes of the conventional cell."], "values": {"band_gap_eV": 2.47, "gap_type": "indirect", "valence_top_at": "near k = (0, 0.52, 0)", "conduction_bottom_at": "zone-boundary point k = (0.5, 0.5, −0.5)", "least_direct_gap_eV": 2.55, "least_direct_gap_at": "zone-boundary point k = (0.5, 0.5, −0.5)", "band_gap_with_spin_orbit_eV": 2.45}, "structure": {"cell": {"a": 13.107, "b": 3.845, "c": 6.686, "beta": 100}, "sites": [["Ba", "2a", 0, 0, 0], ["Sr", "2a", 0.2195, 0, 0.7386], ["Sr", "2a", 0.507, 0, 0.5016], ["Sr", "2a", 0.7205, 0, 0.2436], ["N", "2a", 0.1113, 0, 0.3752], ["N", "2a", 0.6162, 0, 0.869], ["H", "2a", 0.3501, 0, 0.1414], ["H", "2a", 0.8573, 0, 0.6011]], "relaxed_in": "r²SCAN", "starting_structure": "a calculated one, made by putting other elements into a structure from the Materials Project or the Crystallography Open Database and relaxing it with the learned potential PET-OMat"}, "ground_state": {"method": "r²SCAN", "program": "dft", "energy_above_hull_meV_per_atom": 11, "band_gap_eV": 1.86, "magnetic_order": "none"}, "notes_on_the_results": {"notes": ["The gap with spin–orbit coupling is HSE06's, less the 0.02 eV that the coupling takes from the gap in r²SCAN on this structure."]}, "run_times": {"this_property": ["HSE06 single point with band energies (8 atoms, 72 k-points, bands at 5 k-points): 21 s on 16 vCPUs (Intel Xeon).", "r²SCAN+SOC single point with band energies (8 atoms, 72 k-points, with a search for the band edges over many further k-points): 79 s on 16 vCPUs (Intel Xeon).", "Together these used 27 vCPU-minutes.", "Of these, the runs added for a study of the band edges with spin–orbit coupling (methods run: r²SCAN+SOC) used 21 vCPU-minutes.", "A calculation may also rest on runs that weren't added for it."]}}